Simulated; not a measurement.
{"formula": "UPu2S6", "space_group": "Immm", "property": "vacancy", "of": {"defect": "Pu vacancy", "charge": 0}, "method": {"name": "r²SCAN supercell, relaxed in a fixed cell", "program": "dft", "known_error": "In 25 pure metals the vacancy's energy was 0.3 eV from the measured one on average and up to 1.1 eV off; no alloy or metallic compound was checked, and of magnetic compounds only two oxides, whose O vacancies were 0.3 and 0.9 eV too high."}, "notes": ["The values leave out spin–orbit coupling.", "The remaining notes are on the crystal's structure and ground state.", "A partly filled 5f shell has several states in r²SCAN, and a calculation can end in one that is up to 0.1 eV per atom above the lowest, with another gap and another ranking of the magnetic orders.", "The ground state's moments on uranium and plutonium are the spins alone, without the orbital moments that spin–orbit coupling brings. The real moments on uranium and plutonium, and their order, may be quite different, or they may vanish.", "r²SCAN puts the filled 5f levels of uranium and plutonium too high and the empty ones too low, which can close a gap, and then makes its magnetic order unreliable.", "r²SCAN can give a metal moments that are too large, or that the real one lacks, and can choose the wrong order."], "caution": "The crystal's structure or ground state is in some doubt; see the notes after the results.", "structure": {"cell": {"a": 4.611, "b": 6.561, "c": 13.506}, "sites": [["U", "2a", 0, 0, 0], ["Pu", "4i", 0, 0, 0.333], ["S", "4h", 0, 0.2591, 0.5], ["S", "8l", 0, 0.2522, 0.1658]], "relaxed_in": "r²SCAN", "starting_structure": "a calculated one from the Alexandria database"}, "values": {"formation_energy_with_its_atom_put_in_its_element_eV": null, "element_as": null, "change_of_net_moment_muB": null}, "ground_state": {"method": "r²SCAN", "program": "dft", "energy_above_hull_meV_per_atom": 9, "magnetic_order": "ferromagnetic", "kind_of_order_is_decided_in_this_method": false}, "notes_on_the_results": {"notes": ["Its energy isn't settled. Its run on the final, finer k-points didn't finish, which leaves only its energy on the relaxation's. In a supercell of 54 atoms that repeats every 10.2 Å, the calculation gave 7.78 eV for the vacancy, against distorted δ-Pu (space group I4/mmm, not its usual form, antiferromagnetic in r²SCAN, unlike the real metal). The vacancy is set against the supercell relaxed without it, which lies 0.03 eV above the undistorted crystal. The cell's net moment changed by −6.00 μB. A lone vacancy's energy in this crystal may be very different, so nothing here counts as a value. A learned potential (PET-OMat) gave DFT its first guess.", "The remaining notes are on the crystal's structure and ground state.", "The magnetic order is undecided, since an order that lay near or below parallel spins in rougher runs has no final run on this structure.", "Spin–orbit coupling takes the ground state's density of states at the Fermi level from 0.36 to 0.57 per eV per atom. So large a change may come from a sharp peak, and is then unreliable."]}, "run_times": {"this_property": ["The learned potential PET-OMat, relaxations of a supercell with a vacancy (53 atoms, 1 defect position): 30 s on 16 vCPUs (Intel Xeon).", "r²SCAN relaxation in a fixed cell, with its SCF unconverged, 3 runs (12 k-points, spin-polarised): from 7.2 min (54 atoms) to 15 min (53 atoms) on 16 vCPUs, summing to 36 min.", "r²SCAN relaxation in a fixed cell, 3 runs (12 k-points, spin-polarised): from 88 min (53 atoms, 4 steps) to 1.9 h (53 atoms, 8 steps) on 32 vCPUs (Intel Xeon), summing to 4.9 h.", "r²SCAN single point, with its SCF unconverged, 5 runs (spin-polarised): from 52 min (18 atoms, 432 k-points) to 4.8 h (53 atoms, 144 k-points) on 16 vCPUs (Intel Xeon), summing to 16 h.", "r²SCAN single point (18 atoms, 432 k-points, spin-polarised): 59 min on 32 vCPUs (Intel Xeon).", "r²SCAN single point, 3 runs (spin-polarised): from 7.0 min (18 atoms, 36 k-points) to 81 min (53 atoms, 12 k-points) on 16 vCPUs (Intel Xeon), summing to 2.1 h.", "r²SCAN single point, out of memory, 2 runs (53 atoms, 144 k-points, spin-polarised): 3 s each on 32 vCPUs (Intel Xeon).", "Together these used 481 vCPU-hours.", "Its runs, timed or not, include those on the perfect crystal, but not any shared ones behind its element's energy."]}}